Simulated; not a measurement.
{"formula": "Cs3YF7", "space_group": "Cm", "property": "Bader charges", "method": {"name": "r²SCAN, with Bader's analysis of the density", "program": "our DFT code", "known_error": "In our tests on over 100 crystals, our DFT code's and VASP's mean charges of an element differed by 0.01 e in the median, and by about 0.3 e at most, in perchlorates, where our DFT code's match a calculation with all the electrons."}, "notes": ["Sites are numbered by element in the order of the structure's list, and are given only where an element's atoms differ by 0.05 e or more.", "A Bader charge is not an oxidation state: in a salt it's usually smaller, and in an alloy it also counts how the atoms share the space.", "Our own script averages the atoms' charges, and gives any maximum of the density on a bond between two like atoms of a non-metal or metalloid to those atoms.", "The remaining notes are on the crystal's structure and ground state.", "Where the moments lie on non-metals, the gap in r²SCAN can be far narrower than a hybrid functional's.", "r²SCAN can choose the wrong magnetic order, or give one to a crystal that really has none."], "caution": "The crystal's structure or ground state is in some doubt; see the notes after the results.", "values": {"mean_charges_e": {"Cs": 0.93, "Y": 2.37, "F": -0.74}, "charges_of_unlike_sites_e": {"F1": -0.85, "F2": -0.85, "F3": -0.85, "F4": -0.46, "F5": -0.84}, "mean_basin_volumes_Å3": {"Cs": 36.9, "Y": 12.1, "F": 17.5}}, "structure": {"cell": {"a": 9.814, "b": 10.204, "c": 6.702, "beta": 132.02}, "sites": [["Cs", "2a", 0, 0, 0], ["Cs", "4b", 0.0317, 0.2624, 0.531], ["Y", "2a", 0.4762, 0, 0.9759], ["F", "2a", 0.2066, 0, 0.5763], ["F", "2a", 0.3591, 0, 0.1586], ["F", "2a", 0.6433, 0, 0.872], ["F", "4b", 0.2317, 0.405, 0.3938], ["F", "4b", 0.4422, 0.2131, 0.9168]], "relaxed_in": "r²SCAN", "starting_structure": "a calculated one from the Alexandria database"}, "ground_state": {"method": "r²SCAN", "program": "our DFT code", "energy_above_hull_meV_per_atom": 25, "magnetic_order": "ferromagnetic", "kind_of_order_is_decided_in_this_method": false}, "notes_on_the_results": {"notes": ["The remaining notes are on the crystal's structure and ground state.", "The magnetic order is undecided, since the lowest states are too close to rank with confidence.", "The gap depends on the order: in r²SCAN and on the same k-points, another state, with opposed spins and no net moment, has a gap that is 0.06 eV wider."]}, "run_times": {"this_property": ["Our DFT code, r²SCAN single point with Bader charges (11 atoms, 192 k-points, spin-polarised): 50 s on 16 vCPUs (Intel Xeon)."]}}